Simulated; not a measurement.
{"formula": "LaAuTeS", "space_group": "Pbcm", "property": "orbital make-up of the electronic states", "method": {"name": "r²SCAN+rVV10, with Löwdin's projections of the states", "program": "our DFT code", "known_error": "In our tests on 61 crystals, our DFT code and VASP agreed within 0.05 eV on a centre and 1 point on a share nine times in ten, but another choice of orbitals often changes a share by 10 to 60% of itself, and typically moves a centre by 0.1 eV, or by 0.3 for an early metal's d and 0.7 for a metal's p."}, "notes": ["Our DFT code projects the states on free atoms' orbitals, made orthogonal by Löwdin's method, and our own script averages over energy, so counts and shares are approximate.", "A shell's centre is the mean energy of the middle 80% of its filled states, over all its element's atoms, and its marks are the means around their 10% and 90% points. Its count includes its share of the bonds, so a formally empty shell has one too.", "Energies are from the valence-band top, and states are counted down to −12 eV, or −17 for La 5d, Te 5s, Te 5p and S 3p. A shell may have gaps between its marks, so its centre is a mean and needn't be a level. Weight in a distant band can pull a mark far out, and the centre too.", "The shares of the highest filled and the lowest empty state are means over any states that are degenerate with them. Those within 0.3 eV can differ, since a flatter band nearby can outweigh that state.", "The rest of the states lies in shells that aren't named, such as most elements' outer s, or in no orbital, as between the atoms. Most metals' empty p shells aren't projected on, so their neighbours' counts and shares take in part of that weight.", "The d shell of La is wide enough to take in part of the neighbours' states, so its weight in the filled states can be too high.", "The f shell of La is empty in the free atom, so its count is mixed in from other states, and its weight in the filled states depends much on the projection.", "r²SCAN puts the empty f levels of La too low, so their share of the lowest empty states can be too high.", "These states are calculated without spin–orbit coupling, which would split Au 5d and Te 5p.", "The remaining notes are on the crystal's structure and ground state.", "Without spin–orbit coupling, a narrow gap in r²SCAN+rVV10 of a compound of Sb, Te, Hg or Tl can be too wide as well as too narrow."], "values": {"filled_shells": {"La 5d": {"electrons_per_atom": 1.8, "centre_eV": null, "lower_mark_eV": null, "upper_mark_eV": -1.0}, "La 4f": {"electrons_per_atom": 0.2, "centre_eV": -1.81, "lower_mark_eV": -4.3, "upper_mark_eV": -0.4}, "Au 5d": {"electrons_per_atom": 9.7, "centre_eV": -4.09, "lower_mark_eV": -5.3, "upper_mark_eV": -2.0}, "Te 5s": {"electrons_per_atom": 1.7, "centre_eV": -11.38, "lower_mark_eV": -11.7, "upper_mark_eV": -6.9}, "Te 5p": {"electrons_per_atom": 4.4, "centre_eV": -2.88, "lower_mark_eV": -5.6, "upper_mark_eV": -0.5}, "S 3p": {"electrons_per_atom": 4.7, "centre_eV": -3.11, "lower_mark_eV": -5.0, "upper_mark_eV": -1.3}}, "shares_within_0.3_eV_of_the_valence_band_top_percent": {"Te 5p": 52, "Au 5d": 20, "S 3p": 11, "La 5d": 8, "La 4f": 5, "the rest": 4}, "shares_within_0.3_eV_of_the_conduction_band_bottom_percent": {"La 5d": 75, "La 4f": 8, "Te 5p": 3, "S 3p": 2, "Au 5d": 2, "Te 5s": 1, "the rest": 9}, "shares_of_the_highest_filled_state_percent": {"Te 5p": 51, "Au 5d": 16, "S 3p": 15, "La 5d": 9, "La 4f": 6, "the rest": 4}, "shares_of_the_lowest_empty_state_percent": {"La 5d": 83, "La 4f": 3, "S 3p": 2, "Te 5p": 1, "Au 5d": 1, "the rest": 9}}, "structure": {"cell": {"a": 6.515, "b": 7.714, "c": 7.998}, "sites": [["La", "4d", 0.1516, 0.0316, 0.25], ["Au", "4c", 0.5287, 0.25, 0], ["Te", "4d", 0.3616, 0.4264, 0.25], ["S", "4c", 0.9213, 0.25, 0]], "relaxed_in": "r²SCAN+rVV10", "starting_structure": "a calculated one from the Open Quantum Materials Database"}, "ground_state": {"method": "r²SCAN+rVV10", "program": "our DFT code", "energy_above_hull_meV_per_atom": 59, "magnetic_order": "none"}, "notes_on_the_results": {"notes": ["Part of La 5d lies far down, among the s bands, which pull its lower mark down to −10.4 eV, and can pull its centre too, which comes out at −3.58 eV, so neither is given as a value.", "The remaining notes are on the crystal's structure and ground state.", "The crystal's relaxation began in space group P2_1/c with 16 atoms in the primitive cell, and ended within 0.03 Å of the higher symmetry of space group Pbcm."]}, "run_times": {"this_property": ["Our DFT code, r²SCAN+rVV10 single point with density of states (16 atoms, 80 k-points, 504-point k-mesh for the density of states): 61 s on 16 vCPUs (AMD EPYC)."]}}